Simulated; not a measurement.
{"formula": "RhIrAl2", "space_group": "Fm-3m", "property": "electron–phonon coupling and superconductivity", "method": {"name": "An attempt at harmonic phonons and their coupling to the electrons by linear response in r²SCAN, without spin–orbit coupling, and then at the isotropic Eliashberg equations, with an assumed μ* of 0.13, the conventional value (arXiv:cond-mat/9604124), which we take at the phonons' root mean square energy", "program": "dft"}, "notes": ["The DFT code relaxed the crystal again in r²SCAN, where its volume is the same. Linear response gave its harmonic phonons and their coupling to the electrons, on a mesh that stands for a supercell 13 Å wide. The electrons' smearing of 0.4 eV, with which the phonons were calculated, can hide a weak charge-density wave. For the sums over the Fermi surface, the phonons and their coupling were interpolated onto a much denser mesh.", "Spin–orbit coupling is left out, which may matter with Ir."], "caution": "Some of these results are doubtful; see the notes after them.", "values": {"electron_phonon_coupling_lambda": null, "superconducting_temperature_K": null}, "structure": {"cell": {"a": 5.973}, "sites": [["Rh", "4a", 0, 0, 0], ["Ir", "4b", 0.5, 0.5, 0.5], ["Al", "8c", 0.25, 0.25, 0.25]], "relaxed_in": "r²SCAN", "starting_structure": "a calculated one from the Materials Project"}, "ground_state": {"method": "r²SCAN", "program": "dft", "energy_above_hull_meV_per_atom": 0, "magnetic_order": "none"}, "notes_on_the_results": {"notes": ["No value is given. Its Fermi surface has features that are too fine for the mesh. There were 4 runs, in which the phonons' mesh, the k-points and the Fermi surface's mesh stood for supercells of the following widths. At 13, 38 and 101 Å, the Fermi surface wasn't well resolved, and λ was 0.18. At 13, 38 and 135 Å, the same happened. At 13, 38 and 177 Å, the same happened. At 13, 38 and 236 Å, the same happened. No larger mesh was tried, by our limits on a calculation's memory and time.", "The run's numbers follow all the same. They may be far off.", "Coupling: λ = 0.18, with 0.34 states per eV per atom at r²SCAN's Fermi level. The density of states is averaged over much less than 0.1 eV, and a mean over that range differs from it. The phonons that couple have a logarithmic mean of 18.5 meV and a root mean square of 26.6 meV, so λ⟨ω²⟩ = 125 meV². That product goes inversely as the mass of the atoms that move, so it weighs light atoms most, and compares the strength of scattering only between crystals of like masses. The highest phonon is 51.8 meV.", "Phonons under 19.6 meV give half of λ. By wavevector, the 26% of the zone that couples most strongly gives half. The three lowest of the 12 branches give 48%. By the atoms that move, Rh gives 0.06, Ir gives 0.07 and Al gives 0.05.", "Transition: the isotropic Eliashberg equations give none down to 0.1 K with an assumed repulsion of μ* = 0.13, or even 0.10.", "The coupling makes the electrons 1 + λ = 1.18 times as heavy, and with that their heat capacity over the temperature is γ = 3.81 mJ/(mol K²) per formula unit. The bands alone give a plasma energy of E = 4.7 eV and a Fermi speed of v = 0.57 × 10⁶ m/s, in the mean over directions. With no isotropic transition, no gap, penetration depth or coherence length is given.", "With an eighth of the points on the mesh for the Fermi surface, λ comes out within 1%. The density of states on the mesh for the Fermi surface is 10% above the converged one, so λ is probably about as much too high. The figure that is given for the states at the Fermi level is the converged one, and not the mesh's. These numbers are from the run at 13, 38 and 236 Å. The phonons were calculated directly at none of the wavevectors that would double the primitive cell, so an instability there could be missed."], "on_the_method": {"known_error": "In our tests on 39 superconductors it gave 0.3 to 5.5 times the measured transition temperature, and typically 1.3 times, on 20 its λ was typically 1.5 times the value inferred from experiment, and a few metals that hardly superconduct, or don't, got transitions of up to 12 K. Those runs had passed the checks that this one failed."}}, "run_times": {"this_property": ["r²SCAN single point (4 atoms, 6×6×6 k-mesh): 6 s on 4 vCPUs (Intel Xeon).", "r²SCAN relaxation, 2 runs (4 atoms, 4 steps): 7 s (9×9×9 k-mesh) and 10 s (16×16×16 k-mesh) on 4 vCPUs (Intel Xeon).", "r²SCAN DFPT electron–phonon coupling with its ground state, Boltzmann resistivity and Eliashberg equations, 2 runs (4 atoms, 9×9×9 k-mesh, 3×3×3 q-mesh): 2.8 min (24×24×24 fine k- and q-mesh) and 13 min (32×32×32 fine k- and q-mesh) on 16 vCPUs.", "r²SCAN DFPT electron–phonon coupling with its ground state, Boltzmann resistivity and Eliashberg equations, 2 runs (4 atoms, 9×9×9 k-mesh, 3×3×3 q-mesh): 5.8 min (56×56×56 fine k- and q-mesh) and 7.9 min (42×42×42 fine k- and q-mesh) on 60 vCPUs (AMD EPYC).", "Together these used 18 vCPU-hours."]}}